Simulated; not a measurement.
{"formula": "RbGeCl3", "space_group": "P2_1/m", "property": "lattice thermal conductivity", "of": {"temperature_K": 300}, "method": {"name": "harmonic phonons by finite displacements in r²SCAN+rVV10", "program": "Our DFT code for the forces and phonopy 4.13 for the interpolation, with our own scripts for the force constants and sums", "known_error": "In our tests of r²SCAN, 11 of 136 crystals with a measured structure had an imaginary mode, and in 7 crystals whose lowest mode was at 20i to 73i cm⁻¹, VASP's lay within 9 cm⁻¹ of it."}, "notes": ["Wavevectors q are in the reciprocal axes of the conventional cell.", "The remaining notes are on the crystal's structure and ground state.", "The gap of a halide in r²SCAN+rVV10 is typically 25 to 35% too narrow, by our tests."], "values": {"conductivity_W_per_m_K": null}, "structure": {"cell": {"a": 5.759, "b": 6.874, "c": 7.743, "beta": 105.28}, "sites": [["Rb", "2e", 0.177, 0.25, 0.2901], ["Ge", "2e", 0.4235, 0.25, 0.8811], ["Cl", "2e", 0.8239, 0.25, 0.8679], ["Cl", "4f", 0.3078, 0.0022, 0.6745]], "relaxed_in": "r²SCAN+rVV10", "starting_structure": "a measured one from the Crystallography Open Database"}, "ground_state": {"method": "r²SCAN+rVV10", "program": "our DFT code", "energy_above_hull_meV_per_atom": 0, "magnetic_order": "none"}, "notes_on_the_results": {"notes": ["No conductivity was calculated, since the Boltzmann equation needs every phonon to be real.", "There are imaginary modes at 2 of the 8 wavevectors that were calculated. The lowest calculated mode is 17i cm⁻¹ at q = (0, 0, 1/2). It has 52% of its kinetic energy on Cl and 44% on Ge. So the crystal would probably distort at 0 K, unless zero-point motion prevents it. Heat can make such a structure stable, which harmonic phonons can't show."]}, "run_times": {"this_property": ["Our DFT code, r²SCAN+rVV10 single point, 19 runs (10 atoms, 48 k-points): 16 to 24 s each on 4 vCPUs (AMD EPYC), summing to 7.1 min.", "Our DFT code, r²SCAN+rVV10 single point, 59 runs (20 atoms, 24 k-points): 7 to 19 s each on 16 vCPUs (AMD EPYC), summing to 13 min.", "Our DFT code, r²SCAN DFPT permittivity and Born charges with their ground state (10 atoms, 36 k-points, further k-points of its own for the field's response): 24 s on 16 vCPUs (AMD EPYC).", "phonopy, phonon spectrum and thermal properties from given force constants (10 atoms): 3 s on 4 vCPUs (AMD EPYC).", "phonopy, phonon density of states from given force constants (10 atoms): 2 s on 4 vCPUs (AMD EPYC).", "Together these used 3.9 vCPU-hours."]}}